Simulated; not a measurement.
{"formula": "Li2CuO2", "space_group": "C2/m", "property": "band gap and magnetic moments under pressure", "method": {"name": "r²SCAN, from cells of slightly less and more volume with the shape and atoms relaxed, at 0 K", "program": "dft", "known_error": "In our tests of r²SCAN on nine mostly stiff crystals without moments, the gap's dE/d ln V was on average 1.0 eV from the measured one and its dE/dP 7 meV per GPa, though a soft crystal's error per GPa can be many times that, and those tests say nothing of a magnet's slopes."}, "notes": ["The remaining notes are on the crystal's structure and ground state.", "A real form can lie above another if it is made at high pressure or temperature. DFT can also misrank two forms, as r²SCAN puts rutile above anatase, and hcp Co above bcc.", "r²SCAN binds monovalent Cu in oxides too weakly against divalent Cu and the metal, by about 0.1 eV for each Cu atom in our test against measurement. So it makes Cu₂O unstable against CuO and Cu, though the real one is stable.", "r²SCAN can choose the wrong magnetic order, or give one to a crystal that really has none."], "caution": "Some of these results are doubtful; see the notes after them.", "structure": {"cell": {"a": 6.322, "b": 2.822, "c": 5.256, "beta": 103.1}, "sites": [["Li", "4i", 0.3272, 0, 0.3573], ["Cu", "2a", 0, 0, 0], ["O", "4i", 0.3936, 0, 0.7441]], "relaxed_in": "r²SCAN", "starting_structure": "a calculated one from the Materials Project"}, "values": {"gap_slope_with_pressure_meV_per_GPa": 7.5, "gap_slope_with_log_volume_eV": -0.66, "least_direct_gap_slope_with_log_volume_eV": -0.57, "log_moment_slope_with_log_volume": 0.04, "hydrostatic_bulk_modulus_GPa": 88.3}, "ground_state": {"method": "r²SCAN", "program": "dft", "energy_above_hull_meV_per_atom": 31, "band_gap_eV": 1.42, "magnetic_order": "antiferromagnetic"}, "notes_on_the_results": {"notes": ["With 2% less and more volume (steps of 0.02 in ln V), and the shape and atoms relaxed, in the same magnetic order, the pressure changes by +1.83 and −1.70 GPa, which is a bulk modulus of 88.3 GPa. Each 1% of volume changes a by 0.58%, b by 0.15% and c by 0.37%, and the angles too.", "The r²SCAN gap changes by +14 meV when squeezed and by −13 meV when stretched, so dE/d ln V is −0.66 eV and dE/dP is 7.5 meV per GPa.", "The least direct gap changes by +12 meV when squeezed and by −11 meV when stretched, so its dE/d ln V is −0.57 eV and its dE/dP is 6.4 meV per GPa.", "The integral of the spin density's size, which is 0.20 μB per atom, changes by −0.07% when squeezed and by +0.07% when stretched, so d ln m/d ln V is 0.04.", "A slope of under 1 eV in the volume is within the method's error, so even its sign is unsure.", "The remaining notes are on the crystal's structure and ground state.", "The crystal lies 31 meV per atom above another structure of this formula, a measured one (COD 1006072) in space group Immm.", "A non-collinear magnetic order, of which none was calculated, is likely to be lower.", "Without a U, the gap in r²SCAN of a compound with moments on an open d shell can be several times too narrow."]}, "run_times": {"this_property": ["r²SCAN relaxation in a fixed cell, 9 runs (20 atoms, 224 k-points, spin-polarised): from 21 s (1 step) to 1.9 min (4 steps) on 16 vCPUs, summing to 9.1 min.", "r²SCAN single point with band energies, 3 runs (20 atoms, 224 k-points, bands at 81 k-points, spin-polarised): 16 to 40 s each on 16 vCPUs, summing to 90 s.", "Together these used 2.8 vCPU-hours."]}}